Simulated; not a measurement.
{"formula": "Fr2TlYCl6", "space_group": "Fm-3m", "property": "band gap", "method": {"name": "HSE06, without phonons or spin–orbit coupling, but for the values that name the coupling", "program": "dft", "known_error": "In our tests on ten halides of Tl or Pb, HSE06 without spin–orbit coupling missed the measured gap by 0.3 eV on average, either way."}, "notes": ["The change that spin–orbit coupling makes to the gap is from HSE06 made self-consistent with it.", "In our tests on five halides of Tl or Pb, HSE06's gap with the coupling was 0.4 to 1.0 eV narrower than the measured one.", "The remaining notes are on the crystal's structure and ground state.", "Nearly all the compounds of Fr from which the hull is built are copies of like elements' compounds, so a missing competing phase is likelier than usual."], "values": {"band_gap_eV": 5.04, "gap_type": "direct", "valence_top_at": "L", "conduction_bottom_at": "L", "least_direct_gap_eV": 5.04, "band_gap_with_spin_orbit_eV": 4.77, "least_direct_gap_with_spin_orbit_eV": 4.77}, "structure": {"cell": {"a": 11.263}, "sites": [["Fr", "8c", 0.25, 0.25, 0.25], ["Tl", "4a", 0, 0, 0], ["Y", "4b", 0.5, 0.5, 0.5], ["Cl", "24e", 0.2678, 0, 0]], "relaxed_in": "r²SCAN+rVV10", "starting_structure": "a guess, made by putting other elements into another crystal's structure, with its cell estimated from like compounds, by learned potentials and a fit to DFT's volumes"}, "ground_state": {"method": "r²SCAN+rVV10", "program": "dft", "energy_above_hull_meV_per_atom": 19, "band_gap_eV": 4.42, "band_gap_with_spin_orbit_eV": 4.17, "magnetic_order": "none"}, "run_times": {"this_property": ["HSE06 single point with band energies, 2 runs (10 atoms, 16 k-points): 7 s (bands at 1 k-point) and 14 s (bands at 2 k-points) on 16 vCPUs.", "HSE06+SOC single point with band energies (10 atoms, 16 k-points, bands at 1 k-point): 3.8 min on 32 vCPUs (Intel Xeon).", "Together these used 2.1 vCPU-hours."]}}